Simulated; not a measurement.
{"property": "segregation of a dopant, solute or vacancy to a planar fault", "host": "Rh", "host_structure": "fcc", "fault": "coherent twin boundary on (1 1 1)", "guest": "V on a site of Rh", "series": ["Guests on sites of Rh at the coherent twin boundary on (1 1 1) in fcc Rh"], "definition": "A segregation energy is that of the cell with the guest at a site, less that with it at the reference, 8.8 Å from the fault's middle. A negative one means that the fault binds the guest.", "method": "r²SCAN, with plane waves and PAW, in a fixed periodic cell of 192 sites, in which the faults lie 18 Å apart and the guest 9.3 Å from its images. The learned potential PET-MAD, which knows no charge, relaxed 15 starts, with the guest or its neighbours pushed off each site. r²SCAN relaxed every atom, from each ideal site, keeping each start's symmetry. The plane waves faded out smoothly about a cutoff of 450 eV, with Gaussian smearing of 0.2 eV, and energies are taken to zero width. It was relaxed on 4×4×1 k-points, and its energy is on 7×7×2. The DFT code's search for lower electronic states ran on each final structure, on the coarser mesh, and included magnetic ones. PBEsol and RPBE repeated the main sites as single points on r²SCAN's structures, at 360 and 360 eV. The structures were scaled by 0.995 for PBEsol and 1.014 for RPBE, which brings the pure host to that functional's own volume. There is no spin–orbit coupling, and no vibration or temperature. Neighbours are listed out to 3.28 Å, or to 1.22 times the nearest one's distance if that is more.", "known_errors": "No segregation energy has been checked directly. The changes that they imply in an intrinsic fault's energy missed their check against four measured alloys of Cu and Ag, with 5 to 10% of solute: all fell, as measured, but the median error was 75% (8 mJ/m²), and the three of Cu fell too far. Wider or longer cells, or denser k-meshes, moved the energies of ten substitutional solutes in nonmagnetic elemental metals by 0.005 eV (5%) on average, and at most by 0.02. Larger cells weren't tried in compounds. A search with three times the starts and no symmetry changed one of 13 cases drawn at random, none of them an interstitial, by over 0.01 eV. That was Ni in TiN, by 0.06, which can leave its site in several directions. A metal's expansion is an estimate, corrected by the finer mesh's stress and a guessed stiffness, and can differ by 0.05 Å from its relaxed structure's.", "segregation_energy_on_the_site_nearest_the_fault's_middle_eV": {"r2SCAN": -0.064, "PBEsol": -0.074, "RPBE": -0.062}, "agreement": "The methods agree on the sign. They span 0.012, or 18% of their mean size.", "lowest_site_near_the_fault": {"height_ang": -2.2, "segregation_energy_eV": {"r2SCAN": -0.106, "PBEsol": -0.095, "RPBE": -0.087}}, "sites": [{"height_ang": 0.0, "segregation_energy_eV": {"r2SCAN": -0.064, "PBEsol": -0.074, "RPBE": -0.062}, "r2SCAN": {"without_the_guest": {"stacking": "hexagonal", "neighbours_ang": "6 Rh at 2.688, 6 Rh at 2.693", "bader_charge_e": -0.01}, "neighbours_ang": "6 Rh at 2.644, 6 Rh at 2.662", "move_off_the_site_ang": 0.0, "bader_charge_e": 1.29, "segregation_on_the_coarser_mesh_eV": -0.077}}, {"height_ang": -2.2, "segregation_energy_eV": {"r2SCAN": -0.106, "PBEsol": -0.095, "RPBE": -0.087}, "r2SCAN": {"without_the_guest": {"stacking": "cubic", "neighbours_ang": "3 Rh at 2.682, 6 Rh at 2.688, 3 Rh at 2.693", "bader_charge_e": 0.01}, "neighbours_ang": "3 Rh at 2.639, 6 Rh at 2.647, 3 Rh at 2.679", "move_off_the_site_ang": 0.04, "bader_charge_e": 1.3, "segregation_on_the_coarser_mesh_eV": -0.123}}, {"height_ang": -4.39, "segregation_energy_eV": {"r2SCAN": -0.023}, "r2SCAN": {"without_the_guest": {"stacking": "cubic", "neighbours_ang": "3 Rh at 2.682, 9 Rh at 2.688", "bader_charge_e": 0.0}, "neighbours_ang": "3 Rh at 2.645, 6 Rh at 2.650, 3 Rh at 2.657", "move_off_the_site_ang": 0.0, "bader_charge_e": 1.3, "segregation_on_the_coarser_mesh_eV": -0.028}}, {"height_ang": -6.58, "segregation_energy_eV": {"r2SCAN": 0.011}, "r2SCAN": {"without_the_guest": {"stacking": "cubic", "neighbours_ang": "12 Rh at 2.688", "bader_charge_e": 0.0}, "neighbours_ang": "9 Rh at 2.650, 3 Rh at 2.659", "move_off_the_site_ang": 0.0, "bader_charge_e": 1.29, "segregation_on_the_coarser_mesh_eV": 0.005}}, {"height_ang": -8.78, "role": "the reference", "stands_at_eV": 0.0, "r2SCAN": {"without_the_guest": {"stacking": "cubic", "neighbours_ang": "12 Rh at 2.688", "bader_charge_e": 0.0}, "neighbours_ang": "6 Rh at 2.650, 6 Rh at 2.655", "move_off_the_site_ang": 0.0, "bader_charge_e": 1.3}}], "change_in_the_fault's_energy_for_each_percent_of_those_sites_mJ_per_m2": {"about": "It's an estimate for dilute guests spread at random, with no segregation. One part sums the energies on the 5 atomic planes of Rh nearest the fault, and is uncertain by about 1.4, from the reference alone. The other is from the fault's own stress, as each per cent changes the lattice by −0.024%, taken as alike along all axes.", "r2SCAN": -8.1, "its_parts": {"from_the_sites": -8.2, "from_the_lattice": 0.2}}, "relaxation_volume_at_the_reference_from_the_cell's_pressure_r2SCAN_ang3": -1.0, "clean_fault_r2SCAN": {"energy_mJ_per_m2": 118, "expansion_along_the_normal_ang": 0.0, "volume_for_each_site_ang3": 13.73}, "perfect_crystal_r2SCAN": {"space_group": "Fm-3m (225)", "unstrained_cell_to_which_the_indices_refer": {"a_ang": 3.801, "b_ang": 3.801, "c_ang": 3.801, "alpha": 90.0, "beta": 90.0, "gamma": 90.0}, "bulk_modulus_at_fixed_shape_and_sites_GPa": 281}, "structures_r2SCAN": {"about": "The atoms are those nearest the guest, in Å from it, with z along the fault's normal.", "cell_ang": [[8.063, -4.655, 0.0], [0.0, 9.311, 0.0], [0.0, 0.0, 35.118]], "at_a_height_of_0.0_ang": ["V 0.000 0.000 0.000", "Rh -1.324 0.764 -2.157", "Rh -1.324 0.764 2.157", "Rh 0.000 -1.528 -2.157", "Rh 0.000 -1.528 2.157", "Rh 1.324 0.764 -2.157", "Rh 1.324 0.764 2.157", "Rh 1.327 2.308 0.000", "Rh 2.662 -0.005 0.000", "Rh -1.335 -2.303 0.000", "Rh 1.335 -2.303 0.000", "Rh -2.662 -0.005 0.000", "Rh -1.327 2.308 0.000", "Rh -2.690 -1.553 -2.197", "Rh -2.690 -1.553 2.197", "Rh 2.690 -1.553 -2.197", "Rh 2.690 -1.553 2.197", "Rh 0.000 3.106 -2.197", "Rh 0.000 3.106 2.197", "Rh -1.341 -0.775 -4.374", "Rh -1.341 -0.775 4.374", "Rh 0.000 1.549 -4.374", "Rh 0.000 1.549 4.374", "Rh 1.341 -0.775 -4.374", "Rh 1.341 -0.775 4.374", "Rh 4.027 0.777 -2.196", "Rh 4.027 0.777 2.196", "Rh -2.686 3.099 -2.196", "Rh -2.686 3.099 2.196", "Rh -1.341 -3.876 -2.196"], "at_the_reference": ["V 0.000 0.000 0.000", "Rh 1.325 2.295 0.000", "Rh 2.650 0.000 0.000", "Rh -1.325 -2.295 0.000", "Rh 1.325 -2.295 0.000", "Rh -2.650 0.000 0.000", "Rh -1.325 2.295 0.000", "Rh 1.327 0.766 -2.168", "Rh -1.327 -0.766 2.168", "Rh 1.327 -0.766 2.168", "Rh 0.000 -1.532 -2.168", "Rh 0.000 1.532 2.168", "Rh -1.327 0.766 -2.168", "Rh 2.689 1.553 2.191", "Rh -2.689 -1.553 -2.191", "Rh 0.000 -3.105 2.191", "Rh 2.689 -1.553 -2.191", "Rh -2.689 1.553 2.191", "Rh 0.000 3.105 -2.191", "Rh 1.341 0.774 4.384", "Rh -1.341 -0.774 -4.384", "Rh 0.000 -1.549 4.384", "Rh 1.341 -0.774 -4.384", "Rh -1.341 0.774 4.384", "Rh 0.000 1.549 -4.384", "Rh -4.029 -0.778 2.191", "Rh 2.688 3.101 -2.191", "Rh -2.688 -3.101 2.191", "Rh 4.029 0.778 -2.191", "Rh -1.341 -3.878 -2.191"]}, "run_times": ["r²SCAN relaxation of the perfect crystal, in the DFT code (1 atoms): 13 s on 8 vCPUs (AMD EPYC).", "r²SCAN relaxation of a fault, with single points of it and of the perfect crystal, in the DFT code (16 atoms): 461 s on 16 vCPUs (AMD EPYC).", "a search of a guest's sites and forms on the learned potential PET-MAD (192 atoms): 74 s on 16 vCPUs (Intel Xeon).", "r²SCAN runs of the wide cell without a guest, in the DFT code, 2 runs (192 atoms): 328 to 958 s each on 16 vCPUs (AMD EPYC, Intel Xeon).", "r²SCAN relaxation and single point of a guest at one site, in the DFT code, 6 runs (192 atoms): 2,005 to 5,867 s each on 32 vCPUs (AMD EPYC, Intel Xeon).", "PBEsol search for the perfect crystal's volume, in the DFT code (1 atoms): 7 s on 8 vCPUs (AMD EPYC).", "PBEsol single points on r²SCAN's structures, in the DFT code, 3 runs (192 atoms): 787 to 1,968 s each on 16 vCPUs (AMD EPYC, AMD EPYC 9755, Intel Xeon).", "RPBE search for the perfect crystal's volume, in the DFT code (1 atoms): 8 s on 8 vCPUs (AMD EPYC).", "RPBE single points on r²SCAN's structures, in the DFT code, 3 runs (192 atoms): 840 to 2,041 s each on 16 vCPUs (AMD EPYC, Intel Xeon)."]}